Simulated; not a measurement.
{"formula": "BaCa2Ga4", "space_group": "Immm", "property": "Bader charges", "method": {"name": "r²SCAN, with Bader's analysis of the density", "program": "our DFT code", "known_error": "In our tests on over 100 crystals, our DFT code's and VASP's mean charges of an element differed by 0.01 e in the median, and by about 0.3 e at most, in perchlorates, where our DFT code's match a calculation with all the electrons."}, "notes": ["Sites are numbered by element in the order of the structure's list, and are given only where an element's atoms differ by 0.05 e or more.", "A Bader charge is not an oxidation state: in a salt it's usually smaller, and in an alloy it also counts how the atoms share the space.", "Our own script averages the atoms' charges, and gives any maximum of the density on a bond between two like atoms of a non-metal or metalloid to those atoms.", "Electrons between the atoms, as in an electride, count as an atom's unless the density has a maximum there."], "values": {"mean_charges_e": {"Ba": 1.2, "Ca": 1.37, "Ga": -0.98}, "charges_of_unlike_sites_e": {"Ga1": -0.74, "Ga2": -1.22}, "mean_basin_volumes_Å3": {"Ba": 27.8, "Ca": 17.2, "Ga": 32.9}}, "structure": {"cell": {"a": 4.34, "b": 4.779, "c": 18.69}, "sites": [["Ba", "2a", 0, 0, 0], ["Ca", "4j", 0.5, 0, 0.1869], ["Ga", "4i", 0, 0, 0.4278], ["Ga", "4j", 0.5, 0, 0.3587]], "relaxed_in": "r²SCAN", "starting_structure": "a calculated one from the Alexandria database"}, "ground_state": {"method": "r²SCAN", "program": "our DFT code", "energy_above_hull_meV_per_atom": 35, "magnetic_order": "none"}, "run_times": {"this_property": ["Our DFT code, r²SCAN single point with Bader charges (7 atoms, 512 k-points): 28 s on 4 vCPUs (AMD EPYC)."]}}